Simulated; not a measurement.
{"formula": "LiLa2ReO6", "space_group": "P2_1/c", "property": "surface energy and band edges", "of": {"face": "(0 0 1)", "terminations": ["1.5 O (out of 2 O), with LiRe at 0.36 Å beneath it as cut", "0.5 O (out of 2 O), with La2O2 at 1.60 Å beneath it as cut"]}, "method": {"name": "r²SCAN on a slab", "program": "dft"}, "notes": ["The cut shares one plane's atoms unevenly between the two sides, and a face that ends in a whole plane can have very different values.", "The slab's two sides differ, so its energy and stress are their means, and any pair of numbers is in the order of the terminations.", "The slab is bare and stoichiometric. A learned potential (PET-OMat) chose its cut and starting positions, from which r²SCAN relaxed it, with its middle held.", "The values leave out spin–orbit coupling.", "The remaining notes are on the crystal's structure and ground state.", "The magnetic orders were compared without spin–orbit coupling, which is strong on Re, and can change which is lowest.", "r²SCAN can choose the wrong magnetic order, or give one to a crystal that really has none."], "caution": "Some of these results are doubtful; see the notes after them.", "values": {"mean_surface_energy_J_per_m2": null, "ionisation_energy_eV": null, "electron_affinity_eV": null}, "structure": {"cell": {"a": 5.603, "b": 5.715, "c": 9.555, "beta": 125.19}, "sites": [["Li", "2a", 0, 0, 0], ["La", "4e", 0.2337, 0.0508, 0.747], ["Re", "2d", 0.5, 0, 0.5], ["O", "4e", 0.1653, 0.1995, 0.4541], ["O", "4e", 0.2637, 0.7224, 0.4551], ["O", "4e", 0.3449, 0.0192, 0.259]], "relaxed_in": "r²SCAN", "starting_structure": "a calculated one from the Materials Project", "slab": {"atoms": 80, "thickness_A": 15.6, "surface_cell": {"a": 8.0, "b": 8.01, "gamma": 88.9}}}, "ground_state": {"method": "r²SCAN", "program": "dft", "energy_above_hull_meV_per_atom": 35, "magnetic_order": "antiferromagnetic"}, "notes_on_the_results": {"notes": ["More than 3.5 Å below the face, neighbouring atoms move 0.7 Å against each other as the slab relaxes, so it may no longer be a piece of this crystal. So its figures are unreliable, and none is given as a value.", "The cut breaks 17.2 La–O (2.40 to 2.79 Å), 4.7 Li–O (2.09 to 2.17 Å) and 4.7 Re–O (1.94 to 1.95 Å) bonds per nm², for the two new faces together.", "The remaining notes are on the crystal's structure and ground state.", "Without a U, the gap in r²SCAN of a compound with moments on an open d shell can be several times too narrow."], "on_the_method": {"known_error": "None applies, since it gives no value."}}, "run_times": {"this_property": ["The learned potential PET-OMat, first guess at the structure, which DFT may not use (40 atoms): 12 s on 4 vCPUs (AMD EPYC).", "The learned potential PET-OMat, screening and relaxations of candidate slabs, 4 runs: from 3.0 min (at most 96 atoms, 1 face) to 16 min (at most 200 atoms, 8 faces) on 16 vCPUs, summing to 28 min.", "r²SCAN relaxation in a fixed cell, 6 runs (spin-polarised, cell with vacuum): from 3.0 min (80 atoms, 6 k-points, 13 steps) to 22 min (120 atoms, 9 k-points, 15 steps) on 16 vCPUs, summing to 56 min.", "r²SCAN single point, 14 runs (spin-polarised): from 62 s (40 atoms, 72 k-points) to 23 min (120 atoms, 16 k-points, cell with vacuum) on 16 vCPUs (Intel Xeon), summing to 81 min.", "r²SCAN single point (120 atoms, 49 k-points, spin-polarised, cell with vacuum): 17 min on 32 vCPUs (Intel Xeon).", "r²SCAN single point with band energies, 4 runs (spin-polarised): from 19 s (40 atoms, 36 k-points, bands at 1 k-point) to 25 min (120 atoms, 16 k-points, bands at 20 k-points, cell with vacuum) on 16 vCPUs (Intel Xeon), summing to 35 min.", "HSE06 single point (40 atoms, 16 k-points, spin-polarised): 71 s on 32 vCPUs (AMD EPYC).", "HSE06 single point, 2 runs (80 atoms, spin-polarised, cell with vacuum): 9.2 min (4 k-points) and 20 min (6 k-points) on 16 vCPUs (Intel Xeon).", "Together these used 71 vCPU-hours.", "These runs were for 4 cuts of its faces together."]}}